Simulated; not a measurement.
{"formula": "SnTe", "space_group": "Fm-3m", "property": "an insulator's onset of absorption, refractive index and limiting solar efficiency", "method": {"name": "an absorption spectrum, starting from the crystal as relaxed in r²SCAN", "program": "dft", "settings": {"gap": "G0W0", "wavelength": 589, "thickness": 500}, "run_in": "r²SCAN", "in_general": "Direct transitions are summed as independent particles, usually on r²SCAN's bands, and all are moved by one shift, to the chosen method's least direct gap. Excitons, local fields, phonons and spin–orbit coupling are left out. Abbe numbers are typically a quarter too high, and absorption near the edge is often only half the measured. The DFT code gives the shifted dielectric function and the gap's transitions, from few k-points, since it interpolates by k·p theory. Our own scripts work out the absorption, indices, Kane energy and a film's limiting efficiency under NREL's ASTM G173 spectrum."}, "notes": ["A shift to G₀W₀'s gap, with no excitons to draw the absorption back down, tends to make the index and its dispersion too low, most where the gap is wide. Our tests of the index and the Abbe number were with HSE06's gap."], "caution": "Some of these results are doubtful; see the notes after them.", "values": {"photon_energy_at_which_absorption_reaches_1_per_μm_in_eV": null, "height_of_the_onset_of_absorption_above_the_band_gap_in_eV": null, "Kane_energy_of_the_transition_across_the_least_direct_gap_in_eV": null, "spread_of_the_onset_of_absorption_between_polarisations_in_eV": null, "absorption_coefficient_at_589_nm_in_per_μm": null, "limiting_solar_efficiency_of_a_film_500_nm_thick_in_%": null, "refractive_index_at_589_nm": null, "refractive_index_at_589_nm_if_that_lies_below_the_direct_gap": null, "long-wave_refractive_index_by_independent_particles": null, "electronic_permittivity_by_independent_particles": null, "birefringence_at_589_nm": null, "birefringence_at_589_nm_if_that_lies_below_the_direct_gap": null, "long-wave_birefringence_by_independent_particles": null, "Abbe_number": null, "band_gap_by_G₀W₀_to_which_the_spectrum_is_moved_in_eV": null}, "structure": {"cell": {"a": 6.37}, "sites": [["Sn", "4a", 0, 0, 0], ["Te", "4b", 0.5, 0.5, 0.5]], "relaxed_in": "r²SCAN", "starting_structure": "a measured one from the Crystallography Open Database"}, "notes_on_the_results": {"notes": ["Optical spectrum by independent particles, in the DFT code with r²SCAN, without excitons, local fields, phonons or spin–orbit coupling. Every transition is moved up by 0.14 eV, which makes the least direct gap the same as in G₀W₀ from r²SCAN, 0.27 eV. That is also its band gap.", "The transition across r²SCAN's least direct gap, at L, is weak: its Kane energy 2|p|²/m is 0.69 eV, as a mean over polarisations. The first one at that point whose mean Kane energy is 1 eV or more lies 0.19 eV higher.", "Averaged over polarisations, absorption reaches 1 per μm (10⁴ cm⁻¹) at 0.45 eV, which is 0.18 eV above the band gap of 0.27 eV, and 10 per μm at 0.82 eV. At 589 nm (2.10 eV) it is 148 per μm.", "Up to 7 eV, the mean ε₂ has a peak of 81 at 1.9 eV.", "With the ions held, the mean permittivity is 46.33 in the static limit, for a long-wave index of 6.81. At 589 nm the refractive index is 3.24. That photon's energy lies above the direct gap, so the index there is the real part of a complex one, and can change fast with the wavelength. The index doesn't rise from 656 nm to 486, where it is 6.67 and 2.99, so it has no Abbe number.", "Sunlight (AM1.5G) offers 69.0 mA/cm² above the band gap of 0.27 eV, of which a film 500 nm thick on a mirror, with no reflection at its front, absorbs 67.2. With only the radiative loss of a perfect absorber with that gap, the film's efficiency would be 3.6%.", "The shift exceeds the gap that it corrects, so the strength of the absorption near the edge is uncertain. If p, d or f levels of Te form a band edge, spin–orbit coupling mixes them, which can brighten a weak or forbidden transition, though not one that parity forbids.", "The unshifted direct gap is under 0.15 eV. The dipoles grow as one over that gap, and a shift doesn't shrink them, so the absorption near the edge can be far too high. These values therefore don't count as results."]}, "run_times": {"this_calculation": ["G₀W₀@r²SCAN quasiparticle energies with their ground state, 6 runs (2 atoms): from 2 s (2×2×2 k-mesh, 162 bands, 100 eV screening cutoff) to 6.4 min (2×2×2 k-mesh, 2,175 bands, 600 eV screening cutoff) on 4 vCPUs (Intel Xeon), summing to 10 min.", "r²SCAN single point with band energies (2 atoms, 7×7×7 k-mesh, bands at 13 k-points): 1 s on 4 vCPUs (Intel Xeon).", "r²SCAN single point with independent-particle optics, 2 runs (2 atoms, 8×8×8 k-mesh): 3 s (1 k-point for the optics, 4 empty bands) and 11 s (13 empty bands) on 4 vCPUs (Intel Xeon).", "Together these used 41 vCPU-minutes."]}}